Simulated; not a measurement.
{"material": "amorphous Si₃₆H₃₂N₃₂ at 2.284 g/cm³", "family": "covalent amorphous films", "design": {"base": "Si", "second": "H", "second_percent": 32, "third": "N", "third_percent": 32, "fourth": null, "fourth_percent": 0, "packing": 90}, "nominal_atomic_percent": {"H": 32.0, "N": 32.0, "Si": 36.0}, "method": "One cell of this glass, which learned potentials quenched from the melt and DFT then relaxed. One cell's values scatter about the glass's. Springs hindered gas molecules from forming while it was hot, and where there is Si they also hinder any O from bonding to C or H. The density is an input. So fast a quench leaves far more dangling bonds than a real film has, and the composition may really crystallise or unmix. VASP then calculated the cells in r²SCAN+rVV10 at one k-point, without spin. A cell counts as relaxed if no force is over 0.15 eV/Å. A learned potential proposes how the ions follow a strain or a field, and directions in which it slides are pinned. That can leave one cell's modulus a fifth too high. The moduli are Voigt's averages, an upper bound. Neighbours are counted within 0.4 Å of the sum of their covalent radii but not across four-membered rings, and their means are over the atoms other than hydrogen. The mean bond length averages each kind of bond's median, and leaves out bonds to hydrogen. The formation energy is from the elements' crystals and molecules, whose runs had their own cutoff and k-meshes, with no correction. The electrons' responses are plain r²SCAN's. The spectrum is of independent electrons on a finer mesh, with the empty bands raised by HSE06's shift. The index is at 633 nm, from ε∞ in a finite field, with that spectrum's dispersion. A defect's absorption can pull a cell's index below √ε∞.", "check_against_measurements": {"summary": "Against measurements on deposited films, at their measured densities, this method's mean error, and its root-mean-square error in a change, were: Young's modulus 15% high and 31% (9 cases, and 4 with no value); index 31% high and 76% (10 cases, and 7 with no value); dielectric constant κ 4% low and 23% (13 cases, and 1 with no value). Over amorphous materials of all sorts, they were 1% high and 2% for 50 bond lengths, and 1% high and 13% for 53 coordination numbers. The index did no better than predicting no change. No formation energy or thermal conductivity was compared.", "properties": {"Young's modulus": {"bar": "missed, with an error in a change of 31%, against a bar of 22% and 143% for predicting no change", "least_change_taken_as_resolved": "37%"}, "dielectric constant κ": {"bar": "missed, with an error in a change of 23%, against a bar of 15% and 40% for predicting no change", "least_change_taken_as_resolved": "27%"}, "mean bond length": {"bar": "missed, with an error in a change of 2.7% among films, against a bar of 2% and 22% for predicting no change", "least_change_taken_as_resolved": "4%"}, "mean coordination number": {"bar": "missed, with an error in a change of 13% (15% among films), against a bar of 10% and 69% for predicting no change", "least_change_taken_as_resolved": "17%"}}, "failed": {"refractive index": "an error in a change of 76%, against a bar of 3.5% and 18% for predicting no change"}}, "atoms_in_the_cell": {"H": 41, "N": 41, "Si": 46}, "density_g_per_cm3": 2.284, "youngs_modulus_gpa": 109.858, "mean_coordination": 3.529, "mean_bond_length_angstrom": 1.794, "formation_energy_ev_per_atom": -0.582, "pressure_gpa": 0.728, "static_dielectric_constant": 7.017, "refractive_index": 2.084, "bulk_modulus_gpa": 74.435, "shear_modulus_gpa": 43.802, "electronic_dielectric_constant": 4.078, "hse06_gap_between_levels_at_gamma_ev": 2.515, "failures": [], "structure_from_the_learned_potential": {"cubic_cell_side_angstrom": 11.152, "positions_angstrom": {"H": [[2.802, 6.431, 5.45], [5.697, 0.182, 10.7], [0.668, 9.718, 3.512], [7.791, 7.645, 7.588], [5.141, 0.221, 4.397], [6.677, 5.127, 0.211], [8.166, 2.43, 1.903], [1.805, 5.687, 7.593], [1.187, 1.141, 6.207], [1.566, 3.297, 7.638], [2.166, 4.272, 5.615], [9.376, 9.396, 1.318], [10.647, 5.751, 8.734], [5.172, 9.474, 10.602], [10.508, 3.469, 8.275], [6.917, 9.862, 7.996], [0.301, 8.072, 4.965], [10.089, 8.126, 8.814], [7.512, 0.493, 0.993], [0.227, 0.283, 4.388], [0.332, 4.366, 10.591], [1.47, 1.241, 2.333], [4.207, 8.347, 5.457], [0.758, 10.227, 7.381], [3.606, 0.763, 1.365], [8.301, 9.312, 9.932], [1.097, 6.44, 9.678], [0.571, 4.717, 2.947], [11.103, 5.635, 6.255], [2.571, 10.24, 2.27], [5.94, 10.033, 1.439], [2.447, 8.928, 6.925], [7.629, 8.021, 1.04], [1.182, 8.432, 9.55], [9.298, 10.2, 7.936], [6.755, 2.31, 4.195], [3.524, 8.122, 9.569], [2.137, 3.751, 9.592], [4.499, 9.382, 3.164], [9.877, 10.683, 1.531], [3.972, 6.447, 8.83]], "N": [[9.185, 1.397, 4.501], [3.65, 8.057, 1.044], [4.792, 6.856, 3.699], [10.742, 10.307, 10.168], [7.038, 0.641, 6.224], [2.273, 7.829, 3.292], [2.606, 0.72, 8.37], [9.133, 7.068, 5.361], [3.709, 2.063, 3.484], [4.064, 4.343, 7.413], [2.576, 10.25, 10.684], [4.066, 1.874, 6.114], [8.777, 5.017, 7.159], [9.367, 1.649, 10.849], [1.041, 1.385, 10.857], [7.294, 6.14, 2.986], [8.242, 1.948, 8.416], [0.766, 8.694, 0.979], [4.424, 4.485, 10.445], [3.764, 1.859, 10.489], [10.039, 7.329, 2.787], [5.136, 4.265, 4.578], [9.767, 4.14, 4.643], [6.99, 9.014, 5.548], [1.471, 6.127, 1.049], [2.836, 10.555, 4.839], [10.668, 2.918, 1.855], [6.629, 6.101, 5.871], [9.42, 9.646, 4.234], [6.566, 2.618, 10.67], [8.647, 4.248, 9.87], [7.17, 10.993, 3.532], [6.425, 5.415, 8.675], [2.163, 3.436, 1.033], [5.494, 1.368, 8.402], [2.954, 4.99, 3.195], [9.993, 0.358, 2.108], [10.925, 1.212, 8.406], [5.001, 3.325, 1.781], [6.508, 3.365, 6.72], [4.667, 10.414, 6.91]], "Si": [[3.876, 0.876, 4.699], [8.94, 5.971, 2.31], [2.125, 9.633, 3.526], [4.128, 0.816, 7.511], [9.75, 2.064, 7.536], [6.405, 10.224, 6.67], [7.062, 4.944, 7.097], [10.22, 4.175, 2.974], [2.037, 7.678, 1.566], [6.847, 1.845, 7.433], [10.737, 0.877, 10.095], [10.121, 8.078, 4.359], [7.541, 5.593, 10.026], [1.032, 2.155, 1.287], [7.628, 7.517, 6.129], [3.065, 3.438, 10.67], [5.398, 1.471, 10.084], [7.693, 9.436, 3.985], [7.004, 7.84, 2.373], [3.51, 9.477, 6.062], [4.781, 8.109, 2.44], [7.503, 1.125, 4.624], [10.267, 8.234, 1.321], [6.468, 0.149, 1.99], [4.158, 3.727, 3.284], [4.691, 5.181, 8.829], [6.036, 5.785, 4.264], [2.341, 4.416, 7.07], [9.664, 4.687, 8.566], [4.604, 1.583, 2.055], [10.322, 2.522, 5.252], [9.718, 5.48, 5.765], [5.683, 3.893, 0.33], [0.388, 5.827, 10.818], [8.181, 2.585, 10.016], [3.158, 6.528, 4.04], [9.565, 9.456, 9.179], [10.053, 0.069, 3.82], [3.806, 8.977, 10.723], [1.025, 9.448, 10.599], [1.843, 4.798, 1.974], [9.417, 1.808, 1.437], [2.524, 0.718, 10.128], [9.354, 6.606, 0.035], [4.885, 3.451, 6.143], [1.105, 0.506, 7.515]]}}, "structure_relaxed_by_dft": {"cubic_cell_side_angstrom": 11.152, "positions_angstrom": {"H": [[2.745, 6.449, 5.457], [5.757, 0.128, 10.633], [0.643, 9.704, 3.453], [7.778, 7.7, 7.564], [5.101, 0.204, 4.337], [7.166, 4.195, 1.413], [8.157, 2.323, 1.941], [1.802, 5.716, 7.584], [1.222, 1.105, 6.218], [1.544, 3.332, 7.732], [2.14, 4.245, 5.648], [9.344, 9.421, 1.244], [10.636, 5.758, 8.755], [5.18, 9.44, 10.563], [10.494, 3.515, 8.234], [6.916, 9.917, 7.972], [0.292, 8.079, 4.929], [10.047, 8.126, 8.792], [7.501, 0.397, 0.928], [0.269, 0.204, 4.44], [0.35, 4.366, 10.535], [1.481, 1.237, 2.369], [4.216, 8.356, 5.463], [0.797, 10.221, 7.488], [3.556, 0.647, 1.47], [8.276, 9.444, 9.839], [1.006, 6.488, 9.69], [0.524, 4.781, 2.927], [11.088, 5.653, 6.221], [2.559, 10.262, 2.237], [5.877, 10.036, 1.501], [2.452, 8.968, 6.953], [7.603, 8.083, 1.043], [1.18, 8.418, 9.489], [9.35, 10.212, 7.818], [6.843, 2.415, 4.164], [3.486, 8.059, 9.554], [2.258, 3.685, 9.65], [4.447, 9.389, 3.154], [9.942, 10.645, 1.556], [3.894, 6.398, 8.859]], "N": [[9.247, 1.366, 4.547], [3.62, 8.052, 1.026], [4.749, 6.863, 3.67], [10.757, 10.308, 10.089], [7.021, 0.699, 6.189], [2.256, 7.844, 3.267], [2.643, 0.76, 8.402], [9.118, 7.081, 5.332], [3.7, 2.076, 3.459], [4.051, 4.338, 7.424], [2.581, 10.21, 10.636], [4.063, 1.888, 6.09], [8.757, 5.037, 7.138], [9.401, 1.63, 10.846], [1.066, 1.345, 10.886], [7.276, 6.256, 3.005], [8.276, 1.961, 8.381], [0.721, 8.677, 0.926], [4.541, 4.461, 10.485], [3.83, 1.804, 10.603], [9.998, 7.338, 2.746], [5.115, 4.299, 4.561], [9.753, 4.133, 4.618], [6.993, 9.066, 5.516], [1.441, 6.12, 1.029], [2.811, 10.542, 4.82], [10.655, 2.908, 1.866], [6.616, 6.143, 5.842], [9.398, 9.645, 4.194], [6.624, 2.578, 10.677], [8.628, 4.227, 9.849], [7.172, 11.084, 3.491], [6.404, 5.453, 8.638], [2.15, 3.43, 1.045], [5.502, 1.412, 8.398], [2.922, 4.995, 3.194], [10.055, 0.333, 2.118], [10.954, 1.262, 8.404], [4.918, 3.337, 1.719], [6.496, 3.403, 6.701], [4.664, 10.461, 6.872]], "Si": [[3.853, 0.887, 4.67], [8.883, 5.98, 2.273], [2.103, 9.648, 3.491], [4.142, 0.863, 7.506], [9.783, 2.132, 7.519], [6.407, 10.282, 6.64], [7.034, 4.994, 7.089], [10.179, 4.189, 2.941], [1.995, 7.673, 1.54], [6.856, 1.892, 7.422], [10.765, 0.883, 10.086], [10.104, 8.079, 4.32], [7.339, 5.442, 10.147], [1.038, 2.141, 1.31], [7.621, 7.551, 6.102], [3.201, 3.437, 10.756], [5.459, 1.469, 10.1], [7.666, 9.515, 3.949], [6.958, 7.909, 2.368], [3.505, 9.495, 6.059], [4.716, 8.123, 2.43], [7.545, 1.201, 4.61], [10.195, 8.222, 1.251], [6.442, 0.188, 1.94], [4.159, 3.734, 3.245], [4.691, 5.166, 8.872], [6.018, 5.821, 4.243], [2.33, 4.418, 7.106], [9.615, 4.723, 8.571], [4.545, 1.626, 1.977], [10.43, 2.525, 5.239], [9.693, 5.482, 5.742], [5.998, 4.009, 0.428], [0.328, 5.823, 10.816], [8.205, 2.564, 10.009], [3.115, 6.526, 4.04], [9.559, 9.489, 9.097], [10.097, 0.049, 3.832], [3.805, 8.94, 10.686], [1.015, 9.428, 10.545], [1.831, 4.797, 1.959], [9.424, 1.759, 1.438], [2.563, 0.711, 10.166], [9.245, 6.559, 11.146], [4.865, 3.479, 6.129], [1.133, 0.512, 7.553]]}}, "run_times": ["melt and quenches on learned NEPs in LAMMPS, and an anneal on PET-MAD-S 1.6, 6 runs (128 to 129 atoms): 7,130 to 8,171 s each on 4 vCPUs (AMD EPYC).", "r²SCAN+rVV10 relaxation in VASP, 6 runs (128 to 129 atoms): 760 to 2,129 s each on 16 vCPUs (AMD EPYC, Intel Xeon).", "r²SCAN response to a field in VASP, 4 runs (128 atoms): 814 to 1,475 s each on 16 vCPUs (AMD EPYC).", "r²SCAN+rVV10 force constants in VASP, 4 runs (128 atoms): 563 to 877 s each on 16 vCPUs (AMD EPYC, Intel Xeon).", "r²SCAN+rVV10 elastic constants in VASP, 6 runs (128 to 129 atoms): 1,224 to 1,496 s each on 16 vCPUs (AMD EPYC).", "HSE06 levels in VASP, 4 runs (128 atoms): 117 to 167 s each on 16 vCPUs (AMD EPYC).", "r²SCAN optical spectrum in VASP, 4 runs (128 atoms): 359 to 694 s each on 16 vCPUs (AMD EPYC, Intel Xeon)."]}